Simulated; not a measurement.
{"formula": "Sb2Se3", "space_group": "R-3c", "property": "Seebeck coefficient against doping and temperature", "of": {"carriers": "holes"}, "method": {"name": "Boltzmann equation at a constant relaxation time, on HSE06's bands with spin–orbit coupling, as our own script fitted them to its levels and r²SCAN's", "program": "The DFT code and BoltzTraP2 26.3.1", "known_error": "In our tests on five undoped semimetals at 300 K, it had the wrong sign in two, and missed the measured coefficients by 8 to 79 μV/K, while it gave another, Fe₂VAl, a false gap of about 1 eV. In later tests with the DFT code on ScAs and WSi₂, whose bands overlap by over 1 eV, it had the right signs, and missed their small coefficients by up to 7 μV/K. In our tests on 16 doped crystals with gaps under 1 eV in r²SCAN, it missed 66 measured coefficients by 20 μV/K in the median, and nine in ten by under 70."}, "notes": ["BoltzTraP2 interpolated the bands from 466 k-points that symmetry leaves distinct, and misses further points near the edges by about 1 meV.", "Each mass is that of one parabolic band with as many holes and the same conductivity or Seebeck coefficient. Those are of the holes alone, and count the undoped crystal's own among them.", "The values without an axis are for grains of all orientations side by side.", "While one sign of carrier conducts, the coefficient depends on how the relaxation time changes with energy, and not on its length. The second set of values has scattering in proportion to the density of states, which in doped crystals missed measurements by more, nearly always falling short, and sometimes had the wrong sign.", "The highest power factor is sought among the dopings of 10¹⁷ to 10²¹ per cm³ that give the coefficient the carriers' own sign, and leave the Fermi level within 0.5 eV of the gap.", "Doping only moves the Fermi level in the static crystal's bands, which is crude at 10²¹ per cm³. Phonon drag and polarons are left out, and whether the crystal can be so doped or so heated isn't calculated.", "The remaining notes are on the crystal's structure and ground state.", "The ground state's two gaps alone don't show whether spin–orbit coupling has inverted the bands."], "caution": "Some of these results are doubtful; see the notes after them.", "structure": {"cell": {"a": 7.324, "c": 19.223}, "sites": [["Sb", "12c", 0, 0, 0.1577], ["Se", "18e", 0.2922, 0, 0.25]], "relaxed_in": "r²SCAN+rVV10", "starting_structure": "a calculated one from the Alexandria database"}, "values": {"net_doping_per_cm3": [1e+18, 1e+19, 1e+20, 1e+21], "seebeck_coefficient_microvolt_per_K": {"300 K": [332, 155, 40, null], "600 K": [75, 216, 78, null], "900 K": [1, 100, 109, null]}, "seebeck_coefficient_with_scattering_by_density_of_states_microvolt_per_K": {"300 K": [273, 105, 19, null], "600 K": [252, 176, 40, null], "900 K": [184, 174, 61, null]}, "seebeck_coefficient_by_axis_microvolt_per_K": {"a": {"300 K": [333, 156, 39, null], "600 K": [107, 219, 76, null], "900 K": [36, 122, 108, null]}, "c": {"300 K": [327, 149, 45, null], "600 K": [-55, 200, 86, null], "900 K": [-126, 7, 119, null]}}, "conductivity_over_relaxation_time_1e18_per_ohm_m_s": {"300 K": [0.17, 1.7, 13, null], "600 K": [0.52, 1.6, 12, null], "900 K": [2.2, 2.6, 12, null]}, "conductivity_over_relaxation_time_by_axis_1e18_per_ohm_m_s": {"a": {"300 K": [0.21, 2.1, 17, null], "600 K": [0.62, 2.0, 16, null], "900 K": [2.6, 3.2, 14, null]}, "c": {"300 K": [0.088, 0.83, 6.3, null], "600 K": [0.31, 0.78, 6.1, null], "900 K": [1.4, 1.5, 5.9, null]}}, "undoped_seebeck_coefficient_microvolt_per_K": {"300 K": -37, "600 K": -22, "900 K": -13}, "undoped_seebeck_coefficient_with_scattering_by_density_of_states_microvolt_per_K": {"300 K": 401, "600 K": 245, "900 K": 184}, "undoped_seebeck_coefficient_by_axis_microvolt_per_K": {"a": {"300 K": 4, "600 K": 17, "900 K": 23}, "c": {"300 K": -193, "600 K": -164, "900 K": -141}}, "undoped_conductivity_over_relaxation_time_1e18_per_ohm_m_s": {"300 K": 0.0095, "600 K": 0.48, "900 K": 2.2}, "undoped_conductivity_over_relaxation_time_by_axis_1e18_per_ohm_m_s": {"a": {"300 K": 0.011, "600 K": 0.57, "900 K": 2.6}, "c": {"300 K": 0.006, "600 K": 0.31, "900 K": 1.5}}, "undoped_carriers_of_each_sign_per_cm3": {"300 K": 2.9e+16, "600 K": 1.8e+18, "900 K": 9.7e+18}, "fermi_level_below_the_valence_band_top_eV": {"300 K": [-0.03, 0.05, 0.23, null], "600 K": [-0.08, 0.01, 0.22, null], "900 K": [-0.05, -0.02, 0.2, null]}, "conductivity_mass_in_electron_masses": {"300 K": [0.16, 0.17, 0.21, null], "600 K": [0.18, 0.19, 0.23, null], "900 K": [0.21, 0.21, 0.24, null]}, "seebeck_mass_in_electron_masses": {"300 K": [0.29, 0.3, 0.29, null], "600 K": [0.3, 0.3, 0.29, null], "900 K": [0.3, 0.3, 0.3, null]}, "highest_power_factor_over_relaxation_time_1e10_W_per_m_K2_s": {"300 K": 4.1, "600 K": 9.9, "900 K": 14}, "doping_at_that_power_factor_per_cm3": {"300 K": 2e+19, "600 K": 3e+19, "900 K": 7e+19}, "seebeck_coefficient_at_that_power_factor_microvolt_per_K": {"300 K": 128, "600 K": 145, "900 K": 126}, "gap_of_these_bands_eV": 0.3}, "ground_state": {"method": "r²SCAN+rVV10", "program": "dft", "energy_above_hull_meV_per_atom": 115, "magnetic_order": "none"}, "notes_on_the_results": {"notes": ["The bands are r²SCAN's, corrected by a fit to HSE06's own levels at 34 k-points. Near the edges the fit misses a point that is left out of it by about 4 meV, on average.", "The bands have a gap of 0.30 eV, against a gap of 0.09 eV in r²SCAN with spin–orbit coupling.", "Within 0.3 eV of their top, the valence bands have maxima at a point near k = (0, 0, 0.55) (2 valleys). Here k is in the reciprocal axes of the conventional cell. Valleys with a barrier of under 15 meV between them count as one.", "The undoped crystal's own electrons and holes change the coefficient by 10 μV/K or more up to 10¹⁹ per cm³ at 600 K and up to 10¹⁹ at 900 K, and the second set's often at heavier doping and lower temperature too. Those values hang on the gap, and on giving electrons and holes the same relaxation time.", "The undoped values hang on the gap, and the coefficient above all on the assumption that electrons and holes have the same relaxation time. At 300, 600 and 900 K the two sets disagree even in its sign, so the bands alone don't settle it. At 300 K they hold only for a perfect crystal, since a real one's defects can outnumber so few carriers.", "A null Seebeck coefficient at one doping is where the Fermi level would lie over 0.5 eV beyond the gap, which wasn't calculated.", "The remaining notes are on the crystal's structure and ground state.", "The crystal lies 115 meV per atom above another structure of this formula, a measured one (COD 1537807) in space group Pnma, whose strongest bonds, judged by their lengths, form chains.", "In r²SCAN+rVV10, a gap as narrow as this crystal's is often half the real one, or less."]}, "run_times": {"this_property": ["r²SCAN single point, 2 runs (10 atoms): 7 s (50 k-points) and 10 s (5×5×5 k-mesh) on 4 vCPUs (AMD EPYC).", "r²SCAN single point with band energies, 4 runs (10 atoms, 108 k-points): from 12 s (bands at 19 k-points) to 18 s (bands at 62 k-points) on 4 vCPUs (AMD EPYC), summing to 61 s.", "r²SCAN+SOC single point with band energies, 11 runs (10 atoms, 4×4×4 k-mesh): from 9 s (bands at 4 k-points) to 39 s (bands at 81 k-points) on 16 vCPUs, summing to 4.5 min.", "Gaussian-process model of a hybrid's correction to the bands, 3 runs: 2 s each on 4 vCPUs (AMD EPYC), summing to 6 s.", "HSE06+SOC single point with band energies, 3 runs (10 atoms, 16 k-points, light settings): from 86 s (bands at 9 k-points) to 1.7 min (bands at 12 k-points) on 32 vCPUs (AMD EPYC), summing to 4.8 min.", "BoltzTraP2, band interpolation and Boltzmann transport (10 atoms, 6 bands, 466 irreducible k-points): 9 s on 4 vCPUs (AMD EPYC).", "BoltzTraP2, band interpolation and search for valleys (10 atoms, 6 bands, 466 irreducible k-points): 7 s on 4 vCPUs (AMD EPYC).", "Together these used 3.9 vCPU-hours."]}}